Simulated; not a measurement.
{"formula": "PtAgAu2", "space_group": "P4/mmm", "property": "relaxed structure and formation energy", "method": {"name": "r²SCAN", "program": "dft", "known_error": "On alloys and other crystals with few anions or none in our tests, it missed measured formation enthalpies by 0.05 eV per atom and volumes by 1.5% on average. Its competing phases and elements may have used any of our builds. Put on one zero, their energies agreed within 0.13 meV per atom in nine of ten, but about one magnetic run in fifty ended in another state."}, "notes": ["A learned potential took the relaxation's first steps, and DFT finished it. No distortion of lower symmetry was looked for, except any that an order of spins or orbitals brings, so the crystal may be unstable against one.", "The values with spin–orbit coupling rest on a further run, with no atom moved. All the others leave it out.", "The hull is built from a list of measured and predicted phases of these elements, in the same method. Most of those were relaxed by a learned potential and then loosely by DFT, which in a few left the potential's cell as it was.", "In our tests the cohesive energies of 22 transition metals missed by 0.4 eV per atom on average, and a compound carries its elements' errors in proportion.", "The states at the Fermi level are averaged over about 0.1 eV.", "The formation energy is relative to fcc Pt, fcc Ag and fcc Au."], "structure": {"cell": {"a": 4.132, "c": 3.936}, "sites": [["Pt", "1a", 0, 0, 0], ["Ag", "1c", 0.5, 0.5, 0], ["Au", "2e", 0, 0.5, 0.5]], "relaxed_in": "r²SCAN", "before_relaxation": {"source": "a calculated one from the Alexandria database", "space_group": "P4/mmm", "cell": {"a": 4.119, "c": 4.068}, "sites": [["Pt", "1a", 0, 0, 0], ["Ag", "1c", 0.5, 0.5, 0], ["Au", "2e", 0, 0.5, 0.5]]}}, "values": {"formation_energy_eV_per_atom": -0.028, "energy_above_hull_meV_per_atom": 25, "cohesive_energy_eV_per_atom": 3.88, "band_gap_eV": 0.0, "states_at_fermi_level_per_eV_per_atom": 0.36, "unenhanced_sommerfeld_coefficient_mJ_per_K2_per_mol_of_atoms": 0.85, "density_g_per_cm3": 17.22, "volume_Å3_per_atom": 16.8, "magnetic_order": "none", "formation_energy_with_spin_orbit_eV_per_atom": -0.021, "band_gap_with_spin_orbit_eV": 0.0, "states_at_fermi_level_with_spin_orbit_per_eV_per_atom": 0.41, "dimensions_of_bonding": 3, "is_polar": false, "nearest_neighbours_Å": {"Ag–Au": 2.85, "Pt–Au": 2.85}, "neighbours": {"Pt": "8 Au at 2.85 Å and 4 Ag at 2.92 Å [cuboctahedron]", "Ag": "8 Au at 2.85 Å and 4 Pt at 2.92 Å [cuboctahedron]", "Au": "4 Pt at 2.85 Å, 4 Ag at 2.85 Å and 4 Au at 2.92 Å [cuboctahedron]"}, "shortest_distances_of_other_pairs_Å": {"Pt–Pt": 3.94, "Ag–Ag": 3.94}, "lowest_mixture_of_other_formulas": [{"formula": "AgAu3", "space_group": "Pm-3m", "share_of_atoms": 0.667, "formation_energy_eV_per_atom": -0.06, "structure_is_from": "the Materials Project"}, {"formula": "PtAg", "space_group": "R-3m", "share_of_atoms": 0.167, "formation_energy_eV_per_atom": -0.082, "structure_is_from": "the Materials Project"}, {"formula": "Pt", "share_of_atoms": 0.167}], "energy_above_that_mixture_meV_per_atom": 25}, "notes_on_the_results": {"notes": ["Another structure of this formula, one built by analogy with a form of PdAgAu₂, in space group Fm-3m, lies 33 meV per atom above the crystal.", "No lower state came from starting with parallel spins."]}, "run_times": {"relaxation_and_ground_state": ["The learned potential PET-MAD, first guess at the structure, which DFT may not use (4 atoms): 10 s on 4 vCPUs (AMD EPYC).", "r²SCAN single point, 4 runs (4 atoms): from 6 s (432 k-points, light settings) to 11 s (128 k-points, spin-polarised) on 4 vCPUs (Intel Xeon), summing to 33 s.", "r²SCAN relaxation (4 atoms, 588 k-points, 5 steps): 19 s on 4 vCPUs (Intel Xeon).", "r²SCAN relaxation (4 atoms, 3,168 k-points, 8 steps): 16 s on 16 vCPUs (Intel Xeon).", "r²SCAN single point with band energies (4 atoms, 640 k-points, bands at 291 k-points): 19 s on 4 vCPUs (Intel Xeon).", "r²SCAN single point with density of states (4 atoms, 2,000 k-points): 24 s on 4 vCPUs (Intel Xeon).", "r²SCAN+SOC single point with density of states (4 atoms, 2,000 k-points): 23 s on 16 vCPUs (Intel Xeon).", "Together these used 17 vCPU-minutes."]}}